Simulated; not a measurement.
{"formula": "Zr2Sb2S7", "space_group": "Imm2", "property": "band gap under pressure", "method": {"name": "r²SCAN+rVV10, from cells of slightly less and more volume with the shape and atoms relaxed, at 0 K", "program": "dft", "known_error": "In our tests of r²SCAN on nine mostly stiff crystals without moments, the gap's dE/d ln V was on average 1.0 eV from the measured one and its dE/dP 7 meV per GPa, though a soft crystal's error per GPa can be many times that."}, "notes": ["The slopes leave out spin–orbit coupling, which can change them.", "The remaining notes are on the crystal's structure and ground state.", "Without spin–orbit coupling, a narrow gap in r²SCAN+rVV10 of a compound of Sb, Te, Hg or Tl can be too wide as well as too narrow."], "caution": "Some of these results are doubtful; see the notes after them.", "structure": {"cell": {"a": 3.691, "b": 13.596, "c": 11.234}, "sites": [["Zr", "2a", 0, 0, 0], ["Zr", "2b", 0, 0.5, 0.2041], ["Sb", "4d", 0, 0.216, 0.4916], ["S", "2a", 0, 0, 0.5397], ["S", "4d", 0, 0.1119, 0.8238], ["S", "4d", 0, 0.3076, 0.1375], ["S", "4d", 0, 0.3884, 0.586]], "relaxed_in": "r²SCAN+rVV10", "starting_structure": "a calculated one from the Alexandria database"}, "values": {"gap_slope_with_pressure_meV_per_GPa": 35.8, "gap_slope_with_log_volume_eV": -0.24, "least_direct_gap_slope_with_log_volume_eV": 0.36, "hydrostatic_bulk_modulus_GPa": 6.6}, "ground_state": {"method": "r²SCAN+rVV10", "program": "dft", "energy_above_hull_meV_per_atom": 88, "band_gap_eV": 1.1, "band_gap_with_spin_orbit_eV": 1.1, "magnetic_order": "none"}, "notes_on_the_results": {"notes": ["With 2% less and more volume (steps of 0.02 in ln V), and the shape and atoms relaxed, the pressure changes by +0.12 and −0.14 GPa, which is a bulk modulus of 6.6 GPa. Each 1% of volume changes a by −0.10%, b by −0.02% and c by 1.13%.", "The r²SCAN+rVV10 gap changes by +4 meV when squeezed and by −6 meV when stretched, so dE/d ln V is −0.24 eV and dE/dP is 35.8 meV per GPa.", "The least direct gap changes by −8 meV when squeezed and by +7 meV when stretched, so its dE/d ln V is 0.36 eV and its dE/dP is −55.2 meV per GPa.", "Its elastic constants didn't settle whether the structure is mechanically stable, and these results are for it with its symmetry kept.", "A slope of under 1 eV in the volume is within the method's error, so even its sign is unsure.", "The remaining notes are on the crystal's structure and ground state.", "The crystal's relaxation moved far from the starting structure."]}, "run_times": {"this_property": ["r²SCAN+rVV10 relaxation in a fixed cell, 6 runs (11 atoms, 160 k-points): from 10 s to 19 s (both of those: 4 steps) on 16 vCPUs (AMD EPYC), summing to 87 s.", "r²SCAN+rVV10 single point with band energies, 3 runs (11 atoms, 40 k-points, bands at 49 k-points): 5 to 7 s each on 16 vCPUs (AMD EPYC), summing to 17 s.", "Together these used 28 vCPU-minutes."]}}